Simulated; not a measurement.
{"formula": "TlCrO4", "space_group": "Pnma", "property": "band gap", "method": {"name": "HSE06, without phonons or spin–orbit coupling, but for the values that name the coupling", "program": "dft", "known_error": "We have no test on chromates, and in our tests on 35 oxides of other early transition metals with wide gaps, HSE06 lay 1.0 eV above the measured edge of absorption on average."}, "notes": ["The chromate ion also absorbs light below this gap, by an excitation within the ion, so the gap is no edge of absorption.", "HSE06's band edges were sought on its k-mesh, at points where the ground state's bands lie at or near their edges, and where its own levels pointed to a narrower gap. So a place that symmetry doesn't fix is usually taken from those bands, and is only rough.", "The change that spin–orbit coupling makes to the gap is from HSE06 made self-consistent with it.", "Coordinates of k are in the reciprocal axes of the conventional cell."], "values": {"band_gap_eV": 3.04, "gap_type": "indirect", "valence_top_at": "Γ", "conduction_bottom_at": "near k = (0, 0.43, 0)", "least_direct_gap_eV": 3.12, "least_direct_gap_at": "near k = (0, 0.43, 0)", "band_gap_with_spin_orbit_eV": 3.04, "least_direct_gap_with_spin_orbit_eV": 3.12}, "structure": {"cell": {"a": 14.868, "b": 5.702, "c": 8.711}, "sites": [["Tl", "4c", 0.1063, 0.25, 0.1796], ["Tl", "4c", 0.3717, 0.25, 0.0466], ["Cr", "4c", 0.0323, 0.25, 0.7791], ["Cr", "4c", 0.2851, 0.25, 0.4804], ["O", "4c", 0.0221, 0.25, 0.9665], ["O", "4c", 0.1343, 0.25, 0.7279], ["O", "4c", 0.1833, 0.25, 0.4034], ["O", "4c", 0.3589, 0.25, 0.3488], ["O", "8d", 0.0183, 0.5128, 0.2962], ["O", "8d", 0.2036, 0.5096, 0.0874]], "relaxed_in": "r²SCAN", "starting_structure": "a calculated one from the Materials Project"}, "ground_state": {"method": "r²SCAN", "program": "dft", "energy_above_hull_meV_per_atom": 0, "band_gap_eV": 2.3, "band_gap_with_spin_orbit_eV": 2.3, "magnetic_order": "none"}, "run_times": {"this_property": ["HSE06 single point with band energies (48 atoms, 18 k-points, bands at 8 k-points): 51 s on 32 vCPUs (Intel Xeon).", "HSE06 single point with band energies (48 atoms, 6 k-points, bands at 2 k-points): 36 s on 16 vCPUs (Intel Xeon).", "HSE06+SOC single point with band energies (48 atoms, 6 k-points, bands at 2 k-points): 4.4 min on 32 vCPUs (Intel Xeon).", "Together these used 3.0 vCPU-hours."]}}